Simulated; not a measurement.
{"formula": "CsRbSiTeSe2", "space_group": "C2/m", "property": "band gap", "method": {"name": "HSE06, without phonons or spin–orbit coupling, but for the values that name the coupling", "program": "dft", "known_error": "In our tests on 150 semiconductors to which it gave 1 to 4 eV, HSE06 missed the measured gap by 0.3 eV on average, and was up to about 1 eV too narrow in ionic ones."}, "notes": ["The change that spin–orbit coupling makes to the gap is from HSE06 made self-consistent with it.", "In our tests on 16 gaps under 4 eV, HSE06 with the coupling was 0.2 eV narrower than measured on average, and it can be 1 eV narrower in an ionic crystal.", "Coordinates of k are in the reciprocal axes of the conventional cell."], "values": {"band_gap_eV": 2.5, "gap_type": "indirect", "valence_top_at": "zone-boundary point k = (1, 0, 0)", "conduction_bottom_at": "zone-boundary point k = (1, 0, −0.5)", "least_direct_gap_eV": 2.71, "least_direct_gap_at": "zone-boundary point k = (1, 0, −0.5)", "band_gap_with_spin_orbit_eV": 2.43, "least_direct_gap_with_spin_orbit_eV": 2.56}, "structure": {"cell": {"a": 14.242, "b": 7.328, "c": 10.45, "beta": 126.08}, "sites": [["Cs", "4i", 0.2187, 0, 0.839], ["Rb", "4i", 0.4245, 0, 0.6381], ["Si", "4i", 0.1164, 0, 0.1781], ["Te", "4i", 0.108, 0, 0.4062], ["Se", "4g", 0, 0.2363, 0], ["Se", "4i", 0.2929, 0, 0.2346]], "relaxed_in": "r²SCAN+rVV10", "starting_structure": "a calculated one from the Open Quantum Materials Database"}, "ground_state": {"method": "r²SCAN+rVV10", "program": "dft", "energy_above_hull_meV_per_atom": 1, "band_gap_eV": 1.99, "band_gap_with_spin_orbit_eV": 1.93, "magnetic_order": "none"}, "run_times": {"this_property": ["HSE06 single point with band energies, 2 runs (12 atoms): 10 s (12 k-points, bands at 1 k-point) and 21 s (30 k-points, bands at 5 k-points) on 16 vCPUs (AMD EPYC).", "HSE06+SOC single point with band energies (12 atoms, 12 k-points, bands at 1 k-point): 81 s on 32 vCPUs (Intel Xeon).", "Together these used 51 vCPU-minutes."]}}